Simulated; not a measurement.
{"formula": "Ti6Ni5Pt", "space_group": "P-1", "property": "Bader charges", "method": {"name": "r²SCAN, with Bader's analysis of the density", "program": "our DFT code", "known_error": "In our tests on over 100 crystals, our DFT code's and VASP's mean charges of an element differed by 0.01 e in the median, and by about 0.3 e at most, in perchlorates, where our DFT code's match a calculation with all the electrons."}, "notes": ["Sites are numbered by element in the order of the structure's list, and are given only where an element's atoms differ by 0.05 e or more.", "A Bader charge is not an oxidation state: in a salt it's usually smaller, and in an alloy it also counts how the atoms share the space.", "Our own script averages the atoms' charges, and gives any maximum of the density on a bond between two like atoms of a non-metal or metalloid to those atoms.", "Electrons between the atoms, as in an electride, count as an atom's unless the density has a maximum there.", "The values leave out spin–orbit coupling.", "The remaining notes are on the crystal's structure and ground state.", "r²SCAN can give a metal moments that are too large, or that the real one lacks, and can choose the wrong order."], "caution": "The crystal's structure or ground state is in some doubt; see the notes after the results.", "values": {"mean_charges_e": {"Ti": 1.32, "Ni": -1.2, "Pt": -1.9}, "charges_of_unlike_sites_e": {"Ti1": 1.39, "Ti2": 1.15, "Ti3": 1.41, "Ni1": -1.1, "Ni2": -1.11, "Ni3": -1.34}, "mean_basin_volumes_Å3": {"Ti": 10.2, "Ni": 16.3, "Pt": 22.8}}, "structure": {"cell": {"a": 4.248, "b": 6.333, "c": 7.16, "alpha": 115.65, "beta": 105.41, "gamma": 91.26}, "sites": [["Ti", "2i", 0.1419, 0.4061, 0.3353], ["Ti", "2i", 0.1823, 0.9305, 0.3683], ["Ti", "2i", 0.4714, 0.2184, 0.9569], ["Ni", "1a", 0, 0, 0], ["Ni", "2i", 0.3798, 0.3889, 0.6898], ["Ni", "2i", 0.3966, 0.8003, 0.6868], ["Pt", "1c", 0, 0.5, 0]], "relaxed_in": "r²SCAN", "starting_structure": "a calculated one from the Alexandria database"}, "ground_state": {"method": "r²SCAN", "program": "our DFT code", "energy_above_hull_meV_per_atom": 42, "magnetic_order": "antiferromagnetic", "kind_of_order_is_decided_in_this_method": false}, "notes_on_the_results": {"notes": ["The remaining notes are on the crystal's structure and ground state.", "The magnetic order is undecided, since the lowest states are too close to rank with confidence."]}, "run_times": {"this_property": ["Our DFT code, r²SCAN single point with Bader charges (24 atoms, 280 k-points, spin-polarised): 4.8 min on 16 vCPUs (Intel Xeon)."]}}